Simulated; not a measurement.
{"step": "CH3NC* → CH2NC* + H*", "covered_by": "Si*, 16 in the cell, or 15.3 a nm²", "face": "δ-Ni₂Si(100)", "about": "Part of a network of reactions for the thermal atomic layer deposition of Ni2Si on itself. The slab was cut from the crystal at rev-vdW-DF2's lattice (a = 5.016, b = 3.715, c = 7.040 Å), and is 6.9 Å thick, with its lowest 44% of atoms held and Ni outermost. In rev-vdW-DF2 it had the lowest surface energy, by only 1 to 3%, of 57 endings of 9 low-index faces that aren't polar, each in its smallest cell, at chemical potentials midway between those of the film's equilibria with its two neighbouring solids. In rev-vdW-DF2's tests of this slab with Cl, CO and an adatom, a finer k-mesh than the energies' moved an energy of adsorption by up to 0.007 eV (0.5%), a wider cell (where the site was the same) by 0.009 eV (0.7%), and more held layers by 0.07 eV (5.0%), where the percentages are of those energies' mean size. The film is taken to be this form of the crystal, though it may grow in another, or be amorphous.", "method": "Plane-wave PAW DFT in our DFT code. rev-vdW-DF2 made the structures and vibrations, from starts that learned potentials proposed, and r²SCAN+rVV10, optB88-vdW and RPBE are single points on those structures. optB88-vdW is close kin to rev-vdW-DF2, so their agreement shows little. RPBE has no dispersion, so it binds large fragments too weakly, to the slab and to each other. A star marks what is adsorbed. Energies are electronic, with no zero-point energy unless they say so. PET-MAD ran with D3 dispersion. The slab is Ni48Si24, with its lowest 32 atoms held, in a cell of 1.05 nm² by 25 Å, with a dipole correction. Its k-mesh is 2×2 shifted for structures and 3×3 for energies, which are extrapolated from a Gaussian smearing of 0.2 eV. Each energy had a search for lower electronic states. rev-vdW-DF2's also tested for a magnet, and the other methods have spin only where it found one. In a bond or a structure the slab's atoms are marked (s) and the layer's (l), and z is from the slab's highest atom under the layer alone. Atoms count as bonded within 1.22 times the sum of their covalent radii plus 0.1 Å, and hollows of different stacking aren't told apart. Wavenumbers are with the slab held still, so by the reduced mass the stretch of a bond to one of its atoms is too low, by up to about half where that atom is much the lighter. The layer is held still too, so the stretch of a heavy atom's bond to one of its light atoms can be several times too low. The layer serves as the surface. Its atoms stay near their places in the lowest arrangement found in which all touch the slab, and none of the slab's moves by over about 1.8 Å. Each energy is taken against that layer alone. Whatever the equation names is added to the whole layer. Whether such a layer would form, or last at a process's temperature, isn't tested here. Each reactant and product is at its lowest found, in a cell of its own with the whole layer.", "the_layer_alone_in_rev-vdW-DF2": {"copies_by_their_bonds": {"Si to 3 Ni and 2 Si": 5, "Si to 1 Ni": 4, "Si to 2 Ni": 3, "Si to 2 Ni and 1 Si": 2, "Si to 3 Ni and 3 Si": 1, "Si to 3 Ni": 1}, "contacts_of_bonding_length_between_copies": {"Si–Si": 23}}, "search": "The learned potential PET-MAD began 18 scans and 40 guesses with the bonds half made, and refined the lowest. DFT tried 3 of its lowest paths, and a lower one may exist. Moves between sites are taken to be faster than the step.", "known_errors": ["Against 15 barriers of small molecules on Ru, Rh, Ir and NiAl, derived from measurements (three are those of functionals that match molecular beams, one of them RPBE), the mean absolute error was 0.41 eV (46% of the mean size) in rev-vdW-DF2, 0.50 (55%) in r²SCAN+rVV10, 0.35 (39%) in optB88-vdW and 0.16 (18%) in RPBE. On average rev-vdW-DF2 put the 7 from the gas 0.56 eV (77%) too low, the 5 splittings on the surface 0.29 eV (31%) too low and the 3 recombinations 0.28 eV (22%) too high. In rev-vdW-DF2, 29 differences between them of over 0.2 eV (0.87 on average) were 58% off, and 86% had the right sign. So rev-vdW-DF2 missed our pass mark (0.2 eV and 25%, with differences under 50% off and 85% right in sign). RPBE met it. Trends between faces are barely tested. No measured case had a halogen, a precursor or a large ligand, or was on Mo or a silicide.", "That check is of clean faces. Among spectators only two values were checked, water's binding among O on Ru and CO's barrier to burning among O on Rh (with 0.44 of a layer, against the measured 0.5), and the mean absolute error was 0.18 eV (20% of the mean size) in rev-vdW-DF2, 0.33 (37%) in r²SCAN+rVV10, 0.18 (21%) in optB88-vdW and 0.27 (30%) in RPBE. These are too few for a pass.", "A lower arrangement may exist. A fragment that is no step's reactant has seldom had such a start.", "Of 161 random states and tops on covered faces, a search twice as long from another seed found one lower by over 0.1 eV for 29 (18%), by 1.12 eV at most, and only a higher one for 25. It found one for 1 of the 2 that had none.", "In 14 random cases with no spin in the narrower cells, VASP's r²SCAN+rVV10 gave the saddles' heights over their two ends within 0.008 eV of this program's on average (1.0% of their mean size), and 0.04 eV at worst."], "outcome": "The top is a saddle that was converged on DFT's forces, with a negative curvature along its mode. DFT relaxations from its two sides gave the structures before and after it. Those could stop at 0.05 eV/Å, so either may be a shelf and no true minimum.", "top_above_the_reactants_eV": {"covered": {"rev-vdW-DF2": 1.17, "r²SCAN+rVV10": 1.37, "optB88-vdW": 1.1, "RPBE": 1.16, "range": "0.27 eV, 22% of their mean size (0.27 eV without RPBE)"}, "clean": {"rev-vdW-DF2": 0.99, "r²SCAN+rVV10": 1.02, "optB88-vdW": 1.05, "RPBE": 1.1}}, "top_above_the_products_eV": {"covered": {"rev-vdW-DF2": 1.09, "r²SCAN+rVV10": 1.27, "optB88-vdW": 1.08, "RPBE": 1.08, "range": "0.19 eV, 17% of their mean size (0.19 eV without RPBE)"}, "clean": {"rev-vdW-DF2": 0.42, "r²SCAN+rVV10": 0.42, "optB88-vdW": 0.47, "RPBE": 0.44}}, "reaction_energy_eV": {"covered": {"rev-vdW-DF2": 0.08, "r²SCAN+rVV10": 0.1, "optB88-vdW": 0.03, "RPBE": 0.08, "range": "0.07 eV, of values near zero (0.07 eV without RPBE)", "signs": "too near zero to tell"}, "clean": {"rev-vdW-DF2": 0.57, "r²SCAN+rVV10": 0.59, "optB88-vdW": 0.58, "RPBE": 0.66}}, "rise_of_the_top_from_the_clean_face_eV": {"rev-vdW-DF2": 0.46, "r²SCAN+rVV10": 0.76, "optB88-vdW": 0.29, "RPBE": 0.55, "range": "0.47 eV, 91% of their mean size (0.47 eV without RPBE)", "signs": "agree"}, "rates": {"about": "By transition-state theory, at kT/h over the highest in free energy of the top and the two sides, with no tunnelling, diffusion or count of equivalent paths. Where two fragments meet, a constant is per site, and is to be multiplied by both coverages. The adsorbate's atoms vibrate harmonically on a rigid slab, with imaginary modes and those under 50 cm⁻¹ raised to that, which understates the entropy of what is loosely bound. They leave out the layer's own vibrations and the entropy of its arrangements.", "°C": [200, 300, 400], "forward": {"rev-vdW-DF2_zero_point_change_to_the_top_eV": -0.21, "rev-vdW-DF2_prefactor_over_the_top_at_300_°C_per_s": "5.5e+12", "log10_rate_constant_per_s": {"rev-vdW-DF2": [2.4, 4.3, 5.6], "r²SCAN+rVV10": [0.3, 2.5, 4.1], "optB88-vdW": [3.1, 4.9, 6.1], "RPBE": [2.5, 4.4, 5.7], "range": [2.8, 2.4, 2.0], "range_without_RPBE": [2.8, 2.4, 2.0]}}, "backward": {"rev-vdW-DF2_zero_point_change_to_the_top_eV": -0.1, "rev-vdW-DF2_prefactor_over_the_top_at_300_°C_per_s": "1.6e+13", "log10_rate_constant_per_s": {"rev-vdW-DF2": [2.6, 4.5, 5.9], "r²SCAN+rVV10": [0.7, 3.0, 4.5], "optB88-vdW": [2.7, 4.6, 6.0], "RPBE": [2.8, 4.6, 6.0], "range": [2.1, 1.6, 1.5], "range_without_RPBE": [2.0, 1.6, 1.5]}}}, "in_rev-vdW-DF2": {"apart": {"CH3NC*": "C to 2 Si; N to 1 Si", "CH2NC*": "C to 2 Si; C to 1 Si", "H*": "H to 1 Si"}, "along_the_path": {"before": {"eV_against_the_top_on_the_structures_mesh": -0.68, "parting_C3–H6_Å": 1.1, "bonded": "C to 2 Si"}, "top": {"eV_against_the_top_on_the_structures_mesh": 0.0, "parting_C3–H6_Å": 1.47, "bonded": "C to 3 Si; H to 1 Si"}, "after": {"eV_against_the_top_on_the_structures_mesh": -0.71, "parting_C3–H6_Å": 3.09, "bonded": "C to 3 Si; H to 1 Si"}}, "at_the_top": {"bonds_to_the_slab_Å": {"C1–Si(l)": [1.97, 1.98, 2.0], "H6–Si(l)": [1.74]}, "own_bonds_Å": {"C1–N2": 1.37, "N2–C3": 1.33, "C3–H4": 1.11, "C3–H5": 1.1}, "bader_charge_e": -1.85, "bader_charges_e": {"C1": -1.2, "N2": -1.05, "C3": 0.46, "H4": 0.02, "H5": 0.06, "H6": -0.14}, "work_function_eV": {"the_layer_alone": 4.84, "with_it": 4.68}, "wavenumbers_cm-1": "1083i 136 235 263 318 381 481 588 649 838 1010 1025 1146 1202 1370 1461 2838 3030", "structure_Å": "C1 0.00 0.00 2.21; N2 0.51 0.70 3.28; C3 1.67 0.37 3.85; H4 2.07 -0.66 3.73; H5 1.88 0.86 4.82; H6 2.81 1.03 3.19; Si(l) 0.67 0.77 0.50; Si(l) 0.59 -1.80 1.68; Si(l) -1.83 0.52 1.70; Si(l) 4.15 1.67 2.29"}}, "notes_on_the_results": {"doubts": ["The top moves an atom of the slab or the layer by 0.93 Å, so it doesn't simply lie on the face as that was cut."]}, "run_times": ["a search for a fragment's layers with the learned potential PET-MAD (97 atoms): 3,870 s on 16 vCPUs (AMD EPYC).", "anneals by molecular dynamics, and relaxations with a learned potential, and not DFT (88 atoms): 92 s on one shared H100.", "relaxations with a learned potential, and not DFT (88 atoms): 1 s on one shared H100.", "rev-vdW-DF2 relaxation of a slab in our DFT code, 5 runs (88 atoms): 44 to 127 s each on 16 vCPUs (AMD EPYC, Intel Xeon).", "rev-vdW-DF2 single point on a slab in our DFT code, with a search for lower electronic states, 4 runs (88 to 94 atoms): 24 to 1,283 s each on 16 vCPUs (AMD EPYC, Intel Xeon).", "a search for a fragment's poses with the learned potential PET-MAD (94 atoms): 1,039 s on 16 vCPUs (Intel Xeon).", "a search for a step's saddles with the learned potential PET-MAD (94 atoms): 957 s on 16 vCPUs (Intel Xeon).", "rev-vdW-DF2 search for a saddle and its ends in our DFT code, with the learned potential PET-MAD choosing the steps (94 atoms): 998 s on 16 vCPUs (AMD EPYC).", "r²SCAN+rVV10 single point on a slab in our DFT code, with a search for lower electronic states, 2 runs (88 to 94 atoms): 180 to 497 s each on 16 vCPUs (AMD EPYC, Intel Xeon).", "optB88-vdW single point on a slab in our DFT code, with a search for lower electronic states, 2 runs (88 to 94 atoms): 46 to 140 s each on 16 vCPUs (AMD EPYC, Intel Xeon).", "RPBE single point on a slab in our DFT code, with a search for lower electronic states, 2 runs (88 to 94 atoms): 42 to 58 s each on 16 vCPUs (AMD EPYC).", "rev-vdW-DF2 force constants of an adsorbate by finite differences in our DFT code (94 atoms): 544 s on 16 vCPUs (AMD EPYC)."]}